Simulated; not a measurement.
{"formula": "YMo2SbO9", "space_group": "C2/c", "property": "electronic permittivity and Born charges", "method": {"name": "HSE06 perturbation theory, with the ions held, on the structure from r²SCAN", "program": "dft", "known_error": "In our tests of HSE06 on 19 crystals without moments, the electronic permittivity was typically 2% from the measured one, and at worst 35% too low."}, "notes": ["The indices and the reflectance, at normal incidence, hold well below the gap and above the vibrations, and the polarisability is by Clausius and Mossotti's relation. A single permittivity is a mean over directions, and the single index and the reflectance follow from the mean electronic permittivity. The principal indices are listed lowest first, and the birefringence is their spread.", "Tensors have x along a and y in the plane of a and b, and a Born tensor is that of the atom at its site's listed position, with a row for each direction of the field. An element's sites are numbered in the structure's order.", "The structure's stability wasn't tested in HSE06.", "The values leave out spin–orbit coupling.", "The remaining notes are on the crystal's structure and ground state.", "In a wide-gap oxide of Ti, V, Nb, Ta, Mo or W, the gap in r²SCAN is typically 0 to 15% below the measured edge of absorption, by our tests."], "values": {"electronic_permittivity": 3.58, "refractive_index": 1.89, "principal_refractive_indices": [1.87, 1.881, 1.927], "birefringence": 0.056, "reflectance_below_the_gap": 0.095, "electronic_polarisability_Å3_per_formula_unit": 22.4, "electronic_permittivity_tensor": [[3.69, 0, -0.07], [0, 3.54, 0], [-0.07, 0, 3.52]], "born_charges_e": [{"site": "Y1", "mean": 5.36, "tensor": [[5.48, 0, 0.08], [0, 4.9, 0], [-0.69, 0, 5.7]]}, {"site": "Y2", "mean": 4.73, "tensor": [[4.59, 0, 0.73], [0, 5.02, 0], [-0.05, 0, 4.58]]}, {"site": "Mo1", "mean": 4.41, "tensor": [[4.68, -0.35, -0.24], [-0.02, 4.38, 0.25], [-0.31, -0.02, 4.17]]}, {"site": "Mo2", "mean": 4.21, "tensor": [[3.89, -0.47, -0.12], [-0.11, 4.52, 0.31], [-0.15, -0.22, 4.23]]}, {"site": "Sb", "mean": 3.71, "tensor": [[4.46, 0.92, -0.39], [1.13, 3.3, 0.12], [0.23, 0, 3.37]]}, {"site": "O1", "mean": -2.16, "tensor": [[-3.19, 0.06, 0.12], [-0.99, -1.62, 0.73], [-0.22, 0.89, -1.66]]}, {"site": "O2", "mean": -1.63, "tensor": [[-0.82, -0.27, -0.27], [-0.19, -2.3, -1.26], [-0.1, -1.22, -1.77]]}, {"site": "O3", "mean": -1.82, "tensor": [[-0.88, 0.53, -0.39], [0.33, -2.86, 1.26], [-0.29, 1.32, -1.73]]}, {"site": "O4", "mean": -1.64, "tensor": [[-2.62, -1.06, -0.33], [-1.08, -1.53, -0.25], [-0.13, -0.16, -0.78]]}, {"site": "O5", "mean": -2.01, "tensor": [[-2.5, -0.07, 1.34], [-0.12, -0.96, 0.26], [1.37, 0.16, -2.56]]}, {"site": "O6", "mean": -1.85, "tensor": [[-0.87, -0.06, -0.26], [-0.08, -0.99, -0.72], [-0.37, -0.61, -3.67]]}, {"site": "O7", "mean": -1.81, "tensor": [[-2.28, 1.32, 0.52], [1.08, -2.06, -0.69], [0.41, -0.63, -1.08]]}, {"site": "O8", "mean": -2.34, "tensor": [[-4.17, 1.06, -0.35], [0.56, -1.57, -0.46], [-0.19, -0.59, -1.29]]}, {"site": "O9", "mean": -2.12, "tensor": [[-0.72, 0.27, -0.05], [-0.05, -3.29, 1.81], [0.12, 2.08, -2.36]]}]}, "structure": {"cell": {"a": 12.914, "b": 14.119, "c": 10.712, "beta": 123.86}, "sites": [["Y", "4e", 0, 0.1258, 0.25], ["Y", "4e", 0, 0.6714, 0.25], ["Mo", "8f", 0.1533, 0.1067, 0.0267], ["Mo", "8f", 0.2464, 0.1879, 0.6957], ["Sb", "8f", 0.135, 0.4822, 0.5343], ["O", "8f", 0.0182, 0.4416, 0.6011], ["O", "8f", 0.0806, 0.0147, 0.899], ["O", "8f", 0.0831, 0.2141, 0.9341], ["O", "8f", 0.1176, 0.263, 0.2729], ["O", "8f", 0.1343, 0.0883, 0.176], ["O", "8f", 0.1402, 0.1648, 0.5046], ["O", "8f", 0.1791, 0.269, 0.7549], ["O", "8f", 0.1876, 0.4085, 0.9231], ["O", "8f", 0.2133, 0.4232, 0.2013]], "relaxed_in": "r²SCAN", "starting_structure": "a calculated one from the Materials Project"}, "ground_state": {"method": "r²SCAN", "program": "dft", "energy_above_hull_meV_per_atom": 0, "magnetic_order": "none"}, "run_times": {"this_property": ["HSE06 single point (52 atoms, 4 k-points): 55 s on 16 vCPUs (Intel Xeon).", "HSE06 DFPT permittivity and Born charges with their ground state (52 atoms, 4 k-points, further k-points of its own for the field's response): 3.8 min on 32 vCPUs (Intel Xeon).", "Together these used 2.3 vCPU-hours."]}}